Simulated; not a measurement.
{"formula": "Nb3C2P", "space_group": "P6_3/mmc", "property": "Bader charges", "method": {"name": "r²SCAN, with Bader's analysis of the density", "program": "our DFT code", "known_error": "In our tests on over 100 crystals, our DFT code's and VASP's mean charges of an element differed by 0.01 e in the median, and by about 0.3 e at most, in perchlorates, where our DFT code's match a calculation with all the electrons."}, "notes": ["Sites are numbered by element in the order of the structure's list, and are given only where an element's atoms differ by 0.05 e or more.", "A Bader charge is not an oxidation state: in a salt it's usually smaller, and in an alloy it also counts how the atoms share the space.", "Our own script averages the atoms' charges, and gives any maximum of the density on a bond between two like atoms of a non-metal or metalloid to those atoms.", "Electrons between the atoms, as in an electride, count as an atom's unless the density has a maximum there."], "structure": {"cell": {"a": 3.222, "c": 17.014}, "sites": [["Nb", "2a", 0, 0, 0], ["Nb", "4f", "1/3", "2/3", 0.1476], ["C", "4f", "1/3", "2/3", 0.5753], ["P", "2b", 0, 0, 0.25]], "relaxed_in": "r²SCAN", "starting_structure": "a calculated one from the Open Quantum Materials Database"}, "values": {"mean_charges_e": {"Nb": 1.65, "C": -1.84, "P": -1.27}, "charges_of_unlike_sites_e": {"Nb1": 1.84, "Nb2": 1.56}, "mean_basin_volumes_Å3": {"Nb": 11.7, "C": 11.8, "P": 17.9}}, "ground_state": {"method": "r²SCAN", "program": "our DFT code", "energy_above_hull_meV_per_atom": 55, "magnetic_order": "none"}, "run_times": {"this_property": ["Our DFT code, r²SCAN single point with Bader charges (12 atoms, 675 k-points): 17 s on 4 vCPUs (AMD EPYC)."]}}